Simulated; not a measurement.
{"formula": "SrAgNiF6", "space_group": "P2_1/c", "property": "effective masses", "method": {"name": "r²SCAN+U without spin–orbit coupling or phonons, as the bare bands' conductivity masses, averaged over each edge's carriers at 300 K", "program": "The DFT code and BoltzTraP2 26.3.1"}, "notes": ["A carrier's mass is the harmonic mean over directions.", "The distance to the next band is the least at one k-point, among the states within 0.1 eV of the edge.", "A density-of-states mass is that of one band with both spins which would hold as many carriers.", "The moments are held in their order, which a real crystal may have lost at 300 K. Another order, even of nearly the same energy, can halve or double a heavy mass.", "These masses can depend strongly on the U, and with the same U two codes differed by a quarter in one of our tests. Real carriers in such a crystal may hop as small polarons, which are left out.", "The remaining notes are on the crystal's structure and ground state.", "r²SCAN+U can choose the wrong magnetic order, or give one to a crystal that really has none.", "With a U, an order of the d orbitals can distort a crystal far more than it really does."], "caution": "Some of these results are doubtful; see the notes after them.", "structure": {"cell": {"a": 5.711, "b": 9.956, "c": 8.741, "beta": 94.18}, "sites": [["Ag", "4e", 0.2412, 0.2175, 0.4889], ["Sr", "4e", 0.2647, 0.584, 0.3352], ["Ni", "4e", 0.2428, 0.5761, 0.7393], ["F", "4e", 0.0418, 0.0604, 0.6542], ["F", "4e", 0.0786, 0.7429, 0.6422], ["F", "4e", 0.1393, 0.079, 0.0881], ["F", "4e", 0.4083, 0.0761, 0.3416], ["F", "4e", 0.4348, 0.697, 0.8798], ["F", "4e", 0.487, 0.6059, 0.5989]], "relaxed_in": "r²SCAN+U (U = 2.4 eV on Ni)", "starting_structure": "a calculated one from the Alexandria database"}, "values": {"electron_mass_mₑ": 5.2, "electron_masses_by_direction_mₑ": {"at 20° from [101]": 2.6, "along b": 6.6, "at 3° from [10−1]": 33}, "electron_density_of_states_mass_mₑ": 6.6, "effective_density_of_conduction_states_at_300_K_per_cm3": 4.2e+20, "conduction_bottom_at": "Γ", "distance_to_the_next_conduction_band_of_its_spin_eV": 0.0, "distance_to_the_conduction_bottom_of_the_other_spin_eV": 3.81, "hole_mass_mₑ": 2.4, "hole_masses_by_direction_mₑ": {"at 10° from [10−1]": 1.5, "along b": 2.3, "at 13° from [101]": 9.2}, "hole_density_of_states_mass_mₑ": 2.3, "effective_density_of_valence_states_at_300_K_per_cm3": 8.8e+19, "valence_top_at": "Γ", "distance_to_the_next_valence_band_of_its_spin_eV": 0.16, "distance_to_the_valence_top_of_the_other_spin_eV": 0.48}, "ground_state": {"method": "r²SCAN+U", "program": "dft", "energy_above_hull_meV_per_atom": 90, "magnetic_order": "ferrimagnetic"}, "notes_on_the_results": {"notes": ["The gap of these bands, 0.44 eV, is well under HSE06's, 1.76, but HSE06 can overstate the gaps of such compounds, so either may be the nearer.", "The real crystal may be a metal, without these band edges.", "The remaining notes are on the crystal's structure and ground state.", "The crystal's relaxation began in space group P-31c with 18 atoms in the primitive cell, and didn't keep that symmetry.", "The crystal has moments on Ag, which has no U, and in our tests on such compounds the gap in r²SCAN+U was typically a third of HSE06's."], "on_the_method": {"known_error": "We have no test on magnets or on bands as narrow as its electrons', whose masses depend strongly on the functional and the U, and whose real carriers often hop as small polarons."}}, "run_times": {"this_property": ["r²SCAN+U single point with band energies, 11 runs (36 atoms, 84 k-points, spin-polarised): from 76 s (bands at 2 k-points) to 4.1 min (bands at 130 k-points) on 16 vCPUs (Intel Xeon), summing to 33 min.", "BoltzTraP2, band interpolation and Boltzmann transport (36 atoms, 10 bands, 624 irreducible k-points): 18 s on 4 vCPUs (Intel Xeon).", "Together these used 8.8 vCPU-hours."]}}